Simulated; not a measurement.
{"formula": "Y2CoFeO6", "space_group": "C2/m", "property": "refractive index and optical absorption", "method": {"name": "r²SCAN+U by independent particles, moved to HSE06's gap, without excitons, local fields, phonons or spin–orbit coupling", "program": "dft", "known_error": "We have no test on magnets, and in our tests on 54 other crystals with direct gaps over 1.2 eV, it missed the refractive index measured below the gap by 3% on average."}, "notes": ["Those differ slightly, which adds to the error of any difference between the runs, and can by itself fail a check.", "In a magnet one shift for all transitions is crude, and those within an ion's own shell, which colour many such crystals, are missing.", "The onsets share the error of HSE06's gap. In our tests on 44 magnetic insulators of 3d metals, HSE06 missed the measured gap, mostly an edge of absorption, by 0.7 eV on average, and was usually too wide.", "Coordinates of k are in the reciprocal axes of the conventional cell.", "The remaining notes are on the crystal's structure and ground state.", "In our tests on oxides, the gap in r²SCAN with a U missed measured ones by 0.5 eV on average, and was about as often too wide as too narrow.", "r²SCAN+U can choose the wrong magnetic order, or give one to a crystal that really has none."], "caution": "Some of these results are doubtful; see the notes after them.", "structure": {"cell": {"a": 9.249, "b": 5.297, "c": 5.357, "beta": 124.52}, "sites": [["Y", "4i", 0.2523, 0, 0.7722], ["Co", "2a", 0, 0, 0], ["Fe", "2d", 0, 0.5, 0.5], ["O", "4i", 0.2452, 0, 0.3504], ["O", "8j", 0.0604, 0.2468, 0.8158]], "relaxed_in": "r²SCAN+U (U = 2.3 eV on Co and 2.5 eV on Fe)", "starting_structure": "a calculated one from the Alexandria database"}, "values": {"refractive_index_at_long_wavelengths": 2.28, "electronic_permittivity": 5.22, "refractive_index_at_589_nm": 2.39, "refractive_index_at_589_nm_by_polarisation": {"nearly perpendicular to the ac plane": 2.37, "nearly perpendicular to the bc plane": 2.39, "at 6° from c": 2.43}, "birefringence_at_long_wavelengths": 0.049, "birefringence_at_589_nm": 0.055, "abbe_number": 15, "onset_of_direct_absorption_at_1_per_μm_eV": 3.58, "onset_above_band_gap_eV": 0.82, "onset_of_direct_absorption_at_10_per_μm_eV": 3.84, "direct_absorption_at_589_nm_per_μm": 0, "efficiency_of_an_ideal_solar_cell_0.5_μm_thick_by_direct_absorption_percent": 0.8}, "ground_state": {"method": "r²SCAN+U", "program": "dft", "energy_above_hull_meV_per_atom": 49, "magnetic_order": "ferromagnetic"}, "notes_on_the_results": {"notes": ["Every transition is moved up by 0.94 eV, which makes the least direct gap 3.46 eV, as in HSE06. The band gap in HSE06 is 2.76 eV, and without a phonon or the flip of a spin nothing is absorbed between the two.", "The transition across r²SCAN+U's least direct gap, at the zone-boundary point k = (0.5, 0.5, −0.5), is forbidden or nearly so: its Kane energy 2|p|²/m is under 0.01 eV. The first transition at that point whose mean Kane energy is 1 eV or more lies 2.64 eV higher.", "The polarisations' onsets lie close together: their spread, from where one reaches 1 per μm to where all do, is 0.05 eV.", "The mean indices, the absorption, its onsets and the efficiency are from n and k averaged over the three principal polarisations, whose permittivities are the eigenvalues of the complex tensor. The electronic permittivity is the mean of those eigenvalues in the static limit, and so needn't be the mean index squared.", "Sunlight (AM1.5G) offers 3.4 mA/cm² above the band gap of 2.76 eV, of which a film 500 nm thick on a mirror, with no reflection at its front, absorbs 0.3 by direct transitions. With only the radiative loss of a perfect absorber with that gap, a film's efficiency would be 0.8%.", "If this gap lies between the filled and the empty d levels of Co, HSE06 may overstate it, since in pyrite it sets such levels over 1 eV farther apart than GW does (Zhang and Jiang, 2021, Front. Chem. 9, 747972). The onsets would then be too high, and the index too low.", "The remaining notes are on the crystal's structure and ground state.", "The crystal's relaxation began in space group R-3 with 10 atoms in the primitive cell, and didn't keep that symmetry.", "Another structure of this formula, one built by analogy with a form of Sm₂CoFeO₆, in space group P2_1/c, lies 33 meV per atom below the crystal."]}, "run_times": {"this_property": ["HSE06 single point (10 atoms, 4×4×4 k-mesh, spin-polarised): 56 s on 16 vCPUs (Intel Xeon).", "PBEsol+U single point (10 atoms, 3×3×3 k-mesh, spin-polarised): 12 s on 4 vCPUs (Intel Xeon).", "PBEsol+U single point (10 atoms, 3×3×3 k-mesh, spin-polarised): 12 s on 16 vCPUs (Intel Xeon).", "PBEsol+U search for the lowest filling of the orbitals (10 atoms, 3×3×3 k-mesh, spin-polarised, light settings): 11 s on 4 vCPUs (Intel Xeon).", "HSE06 single point (10 atoms, 4×4×4 k-mesh, spin-polarised): 2.8 min on 16 vCPUs (Intel Xeon).", "r²SCAN+U single point with independent-particle optics, 2 runs (10 atoms, 7×7×7 k-mesh, spin-polarised): 11 min (1 k-point for the optics, 36 empty bands) and 46 min (47 empty bands, k·p interpolation between the k-points) on 4 vCPUs (Intel Xeon).", "Together these used 4.8 vCPU-hours."]}}